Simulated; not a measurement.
{"formula": "Fe2ZnC", "space_group": "R3m", "property": "Bader charges", "method": {"name": "r²SCAN, with Bader's analysis of the density", "program": "our DFT code", "known_error": "In our tests on over 100 crystals, our DFT code's and VASP's mean charges of an element differed by 0.01 e in the median, and by about 0.3 e at most, in perchlorates, where our DFT code's match a calculation with all the electrons."}, "notes": ["A Bader charge is not an oxidation state: in a salt it's usually smaller, and in an alloy it also counts how the atoms share the space.", "Our own script averages the atoms' charges, and gives any maximum of the density on a bond between two like atoms of a non-metal or metalloid to those atoms.", "Electrons between the atoms, as in an electride, count as an atom's unless the density has a maximum there.", "The remaining notes are on the crystal's structure and ground state.", "r²SCAN puts the magnetic metals Cr, Fe and Co too low in energy beside many of their compounds, so one that has been made can seem unstable, most of all where that element is among its competing phases.", "r²SCAN can give a metal moments that are too large, or that the real one lacks, and can choose the wrong order."], "structure": {"cell": {"a": 2.78, "c": 18.79}, "sites": [["Fe", "3a", 0, 0, 0], ["Fe", "3a", 0, 0, 0.2223], ["Zn", "3a", 0, 0, 0.4443], ["C", "3a", 0, 0, 0.6113]], "relaxed_in": "r²SCAN", "starting_structure": "a calculated one from the Alexandria database"}, "values": {"mean_charges_e": {"Fe": 0.57, "Zn": 0.0, "C": -1.14}, "mean_basin_volumes_Å3": {"Fe": 10.0, "Zn": 13.8, "C": 8.2}}, "ground_state": {"method": "r²SCAN", "program": "our DFT code", "energy_above_hull_meV_per_atom": 179, "magnetic_order": "ferromagnetic"}, "run_times": {"this_property": ["Our DFT code, r²SCAN single point with Bader charges (4 atoms, 6,400 k-points, spin-polarised): 40 s on 16 vCPUs (AMD EPYC)."]}}